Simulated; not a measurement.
{"formula": "Fe2HfSnO6", "space_group": "P1", "property": "magnetic ground state among collinear orders", "method": {"name": "r²SCAN+U (U = 2.5 eV on Fe)", "program": "dft", "known_error": "On oxides and halides with a U in our tests, it told rightly whether a magnet has a net moment or is an antiferromagnet in 158 of 184, missed measured ordered moments by 0.3 μB on average, and gave an order to 10 of 11 that really have none. Its competing phases and elements may have used any of our builds. Put on one zero, their energies agreed within 0.13 meV per atom in nine of ten, but about one magnetic run in fifty ended in another state."}, "notes": ["The moments are spins alone, and a site's is that within a sphere whose radius is about 0.4 of its atom's shortest bond.", "A label such as Fe1 counts that element's sites, in the structure's order.", "The values with spin–orbit coupling rest on a further run, with no atom moved and the spins started along c. All the others leave it out.", "In our tests on oxides, the gap in r²SCAN with a U missed measured ones by 0.5 eV on average, and was about as often too wide as too narrow."], "caution": "Some of these results are doubtful; see the notes after them.", "structure": {"cell": {"a": 5.285, "b": 5.34, "c": 5.64, "alpha": 61.88, "beta": 62.25, "gamma": 60.59}, "sites": [["Fe", "1a", 0, 0, 0], ["Fe", "1a", 0.4991, 0.5002, 0.5089], ["Hf", "1a", 0.2154, 0.2005, 0.3702], ["Sn", "1a", 0.7098, 0.7017, 0.8765], ["O", "1a", 0.0895, 0.8137, 0.6639], ["O", "1a", 0.3274, 0.5838, 0.1792], ["O", "1a", 0.4103, 0.0816, 0.6842], ["O", "1a", 0.6028, 0.9247, 0.1608], ["O", "1a", 0.8142, 0.4233, 0.6647], ["O", "1a", 0.9273, 0.3187, 0.1628]], "relaxed_in": "r²SCAN+U (U = 2.5 eV on Fe)", "starting_structure": "a calculated one from the Alexandria database"}, "values": {"magnetic_order": "ferrimagnetic", "kind_of_order_is_decided_in_this_method": true, "net_moment_μB_per_formula_unit": 0.0, "site_moments_μB": {"Fe1": 3.4, "Fe2": -3.39}, "with_spin_orbit": {"sizes_of_spin_moments_μB": {"Fe": 3.39}}, "without_it_on_the_same_k_points": {"sizes_of_spin_moments_μB": {"Fe": 3.39}}, "list_of_orders": [{"order": "the ground state's order (spins opposed in all of the Fe1–Fe2 pairs at 3.84 Å, all at 3.87 Å and all at 3.90 Å)", "energy_meV_per_magnetic_atom": -19.9}, {"order": "spins opposed in all of the Fe1–Fe2 pairs at 3.84 Å, 2/3 at 3.87 Å and all at 3.90 Å", "energy_meV_per_magnetic_atom": -15.0}, {"order": "spins opposed in all of the Fe1–Fe2 pairs at 3.84 Å, 1/3 at 3.87 Å and none at 3.90 Å", "energy_meV_per_magnetic_atom": -14.1}, {"order": "spins opposed in all of the Fe1–Fe2 pairs at 3.84 Å, 2/3 at 3.87 Å and none at 3.90 Å", "energy_meV_per_magnetic_atom": -13.3}, {"order": "parallel spins", "energy_meV_per_magnetic_atom": 0}]}, "ground_state": {"method": "r²SCAN+U", "program": "dft", "energy_above_hull_meV_per_atom": 35}, "notes_on_the_results": {"notes": ["By their coarse meshes of k-points, the list's energies can be several meV off.", "The lowest calculated mixture of competing phases rests on the fitted energy of Fe, with which that metal's compounds are usually off by 0.1 eV for each of its atoms, and seldom by over 0.3. Alloys and other metal-rich compounds of Fe are left out in r²SCAN+U, and one of them might lower the mixture.", "Its opposed Fe moments are equal, as in an antiferromagnet, and it counts as ferrimagnetic only because no symmetry relates their sites. Spins are opposed in all of the Fe1–Fe2 pairs at 3.84 Å and in all at 3.87 Å.", "This is the lowest state found from 17 collinear starts. The list's distances and energies, per Fe, are from rougher runs with fewer k-points, on the structure relaxed from parallel spins. With the two compared states relaxed and with the full k-points, this state lies 21 meV per Fe below parallel spins. The list leaves out further states, from −12.3 up.", "The electrons with a U may settle in several states, and this is the lowest that a search found in this cell."]}}